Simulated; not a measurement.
{"material": "amorphous SiO₂/largely crystalline HfO₂ with an oxide layer of Th", "family": "dipole layers between amorphous silica and largely crystalline hafnia", "design": {"dopant": "Th", "codopant": null, "share": 50}, "added_cations_1e14_per_cm2": {"Th": 7.26}, "method": "Learned potentials made this structure. NEP89 quenched the two films, and PET-MAD relaxed them, and then, with every mass set to 25 u, melted the middle of the stack at 5000 K, held it at 3200 K for 4.5 ps, cooled it to 1400 K in 9 ps and then to 100 K, and relaxed it. r²SCAN at 500 eV (PAW, Γ point, dipole correction) then relaxed it for up to 12 steps, towards 0.12 eV/Å. Atoms tagged 0 stayed where the potentials put them, and those tagged 2 moved as one body. The undoped stacks' and crystalline oxides' values were calculated beforehand in the DFT code, with the same PAW files. A threshold shift is the vacuum step of a blank, which is the same stack with a layer of HfO₂, less this stack's.", "check_against_measurements": "This method missed its check: for six elements, differences between mean shifts were 0.32 V off, where 0.25 was allowed and predicting no change gives 0.44. That supports a large change's direction, and not its size. The other quantities are unchecked. No measured shift was compared for Th.", "limits": "There is no silicon channel, gate metal or fixed charge, and the layer was put at the interface by hand. The potentials have no explicit long-range electrostatics. PET-MAD's energies favour large dipoles more than r²SCAN's do, so it probably exaggerates differences between layers. The slab's free faces can set its gap. The melt's height is fixed by an assumed volume for each oxide, which the added thickness mostly repeats.", "note": "This is one small glass. Its step scatters from glass to glass by 0.6 to 1.2 V, depending on the layer, so only the mean of many is a prediction. A state's shares are as the DFT code divides it among the atoms, and another division would give other shares.", "zero_of_the_shifts": "The blank only adds HfO₂ to HfO₂, which should shift nothing, yet its vacuum step lies 0.26 ± 0.05 V from that of the stack with no layer, for an unknown cause. So the zero of these shifts is unsure by about that much, and those from the blank were mostly more negative than the measured ones.", "threshold_shift_of_all_cells_V": {"mean": -0.469, "standard_error": 0.066, "cells": 127, "mean_from_the_stack_with_no_layer": -0.197}, "r2SCAN": {"vacuum_step_hafnia_less_silica_eV": -1.685, "slab_gap_eV": 4.175, "highest_filled_state_shares": {"O": 0.95, "Si": 0.02, "Hf": 0.01, "Th": 0.01}, "lowest_empty_state_shares": {"O": 0.4, "Si": 0.0, "Hf": 0.59, "Th": 0.01}, "threshold_shift_V": 0.041, "largest_force_left_eV_per_angstrom": 0.088, "dopants": {"Th": {"effective_coordination_number": 5.62, "oxygen_bond_angstrom": 2.35, "share_of_its_oxygens_on_Si": 0.37, "share_of_its_oxygens_on_Hf": 0.66}}, "Si_O_Si_bridges": 40, "oxygens_on_one_Si": 16, "O_O_bonds": 0}, "structure_from_the_learned_potentials": {"cell_angstrom": [10.5, 10.5, 29.0], "elements": "O Si Si O O Si Si O O Si O O Si O O O O O Si O O O O O O O O O Si O O Si O O O Si Si O O O Si O O O Si O O Si O O Si Si Si O Si O O O O Si O O Si Si Si O Si Si O O O O O O Hf O Hf Hf O O O O Hf Hf O Hf O O O O O O Hf Hf O O Hf Hf O O Hf O O Hf Hf O O O O Hf Hf O O Hf O O Hf O O O O O Hf O O Hf O Hf O Hf O O O O Hf O O O Hf O O O O Hf O O O O O O O Th O O O Th Th O Th O O Th O O O Th Th Th", "tags": "011101000001011010001111010101010000000011110111101000111001010111011001112211222121221112221211221122122221111211211122121212111222221211221121111111111111111111111111", "positions_angstrom": [[0.079, 10.281, 7.356], [9.154, 3.673, 15.038], [6.295, 6.268, 10.097], [5.302, 5.681, 11.318], [1.404, 2.57, 7.152], [6.976, 3.579, 8.82], [5.028, 10.358, 6.72], [2.867, 2.865, 5.042], [10.083, 4.404, 7.376], [9.795, 4.608, 5.764], [2.537, 8.238, 8.124], [9.632, 2.908, 11.424], [1.362, 2.436, 5.53], [8.439, 0.649, 11.774], [6.358, 2.798, 10.114], [9.0, 10.304, 5.197], [5.548, 7.701, 9.628], [5.268, 10.115, 8.299], [1.043, 3.939, 7.952], [8.203, 4.44, 5.413], [8.624, 9.526, 9.402], [7.683, 6.422, 10.852], [3.168, 4.247, 14.036], [1.001, 9.249, 9.664], [4.459, 1.349, 6.416], [3.968, 1.751, 13.702], [0.972, 0.906, 5.14], [2.224, 8.231, 11.71], [0.024, 10.211, 5.718], [8.567, 3.564, 9.12], [4.045, 9.175, 6.187], [4.689, 4.445, 14.77], [6.815, 3.069, 7.196], [0.403, 8.743, 5.197], [2.076, 5.134, 7.557], [9.358, 0.05, 8.408], [3.682, 5.298, 7.779], [0.218, 3.483, 5.004], [10.279, 6.094, 5.314], [7.656, 1.917, 5.077], [3.914, 4.896, 10.968], [3.744, 9.713, 10.385], [8.773, 8.665, 11.825], [0.736, 3.573, 9.486], [0.621, 7.326, 5.937], [3.762, 5.135, 9.389], [6.501, 0.834, 14.168], [5.225, 9.325, 9.732], [6.395, 9.85, 10.781], [2.228, 7.192, 5.726], [2.136, 9.599, 10.807], [4.264, 2.882, 5.888], [7.805, 0.562, 5.942], [8.265, 0.832, 7.487], [3.071, 2.906, 13.024], [9.887, 1.985, 18.076], [6.434, 5.172, 8.885], [6.435, 10.212, 5.938], [4.238, 3.925, 7.145], [1.541, 6.759, 11.471], [4.31, 6.599, 7.025], [1.045, 6.706, 9.917], [3.308, 7.849, 6.735], [9.793, 2.828, 9.835], [1.11, 7.876, 8.783], [9.927, 1.26, 9.38], [7.058, 3.302, 5.625], [8.066, 9.788, 10.947], [0.447, 6.367, 12.568], [5.545, 3.432, 5.008], [0.199, 7.421, 7.522], [0.12, 0.479, 14.268], [9.118, 8.991, 18.637], [4.888, 9.302, 15.148], [4.167, 3.769, 22.471], [0.285, 3.772, 23.945], [0.189, 9.002, 19.888], [8.314, 7.1, 18.452], [5.582, 5.524, 21.988], [3.053, 5.519, 22.183], [2.727, 0.268, 23.993], [1.97, 4.189, 19.439], [6.831, 2.018, 23.571], [8.648, 3.779, 18.355], [8.304, 5.52, 22.183], [6.832, 9.018, 23.571], [6.706, 7.51, 19.585], [9.675, 0.342, 20.316], [2.314, 5.176, 16.744], [7.976, 7.268, 23.995], [5.536, 3.772, 23.943], [5.58, 2.022, 21.986], [3.405, 3.747, 17.893], [1.582, 9.017, 23.572], [4.764, 3.748, 20.213], [3.826, 3.405, 11.616], [1.581, 5.518, 23.573], [4.168, 7.269, 22.472], [4.394, 8.985, 18.104], [4.381, 5.575, 18.249], [1.581, 2.018, 23.571], [0.286, 0.272, 23.944], [9.611, 10.477, 16.563], [9.419, 3.769, 22.471], [9.418, 7.271, 22.471], [0.285, 7.274, 23.947], [0.331, 2.023, 21.987], [1.953, 2.315, 17.524], [6.783, 10.491, 19.605], [0.024, 1.401, 12.504], [0.484, 5.523, 19.866], [3.054, 9.018, 22.183], [6.815, 7.832, 13.73], [5.37, 9.075, 19.823], [7.977, 0.268, 23.994], [1.501, 2.694, 12.867], [0.985, 9.056, 15.038], [4.576, 2.012, 18.122], [2.726, 7.266, 23.996], [3.053, 2.021, 22.182], [1.511, 10.269, 19.194], [8.303, 9.02, 22.183], [5.567, 5.685, 19.844], [2.727, 3.768, 23.996], [7.279, 5.174, 18.868], [9.417, 0.27, 22.47], [4.337, 0.309, 20.405], [8.379, 0.446, 18.363], [9.791, 3.803, 20.225], [4.167, 0.27, 22.47], [5.535, 0.273, 23.944], [0.332, 5.524, 21.988], [8.304, 2.02, 22.181], [5.535, 7.272, 23.946], [0.581, 1.38, 16.264], [0.332, 9.022, 21.987], [9.811, 5.574, 18.191], [7.726, 7.746, 16.699], [6.832, 5.518, 23.572], [5.582, 9.022, 21.988], [9.581, 7.133, 20.36], [2.085, 0.036, 15.931], [7.977, 3.768, 23.995], [5.614, 1.824, 19.8], [8.288, 3.622, 16.396], [6.924, 0.315, 16.892], [4.289, 7.273, 20.345], [2.768, 5.746, 11.735], [4.674, 6.058, 14.999], [1.109, 7.645, 16.469], [0.212, 3.23, 15.423], [4.826, 0.964, 15.792], [5.872, 3.948, 13.78], [4.566, 3.502, 16.088], [8.647, 2.744, 13.816], [1.218, 5.665, 14.982], [7.829, 9.415, 15.286], [9.725, 8.222, 14.447], [8.637, 6.752, 12.832], [1.463, 0.291, 11.624], [2.344, 7.757, 14.265], [4.607, 7.801, 13.684], [9.429, 5.239, 14.6], [1.478, 7.319, 19.467], [7.445, 2.324, 19.04], [1.032, 1.878, 19.704], [2.988, 7.4, 17.839], [6.781, 2.298, 12.492]]}, "structure_after_r2SCAN": {"cell_angstrom": [10.5, 10.5, 29.0], "elements": "O Si Si O O Si Si O O Si O O Si O O O O O Si O O O O O O O O O Si O O Si O O O Si Si O O O Si O O O Si O O Si O O Si Si Si O Si O O O O Si O O Si Si Si O Si Si O O O O O O Hf O Hf Hf O O O O Hf Hf O Hf O O O O O O Hf Hf O O Hf Hf O O Hf O O Hf Hf O O O O Hf Hf O O Hf O O Hf O O O O O Hf O O Hf O Hf O Hf O O O O Hf O O O Hf O O O O Hf O O O O O O O Th O O O Th Th O Th O O Th O O O Th Th Th", "tags": "011101000001011010001111010101010000000011110111101000111001010111011001112211222121221112221211221122122221111211211122121212111222221211221121111111111111111111111111", "positions_angstrom": [[0.079, 10.281, 7.356], [9.047, 3.308, 14.782], [6.365, 6.27, 9.933], [5.485, 5.615, 11.229], [1.404, 2.57, 7.152], [6.952, 3.556, 8.787], [5.028, 10.358, 6.72], [2.867, 2.865, 5.042], [10.083, 4.404, 7.376], [9.795, 4.608, 5.764], [2.537, 8.238, 8.124], [9.651, 3.0, 11.387], [1.362, 2.436, 5.53], [8.453, 0.626, 11.584], [6.296, 2.752, 10.033], [9.0, 10.304, 5.197], [5.553, 7.688, 9.578], [5.268, 10.115, 8.299], [1.043, 3.939, 7.952], [8.203, 4.44, 5.413], [8.631, 9.478, 9.369], [7.828, 6.446, 10.498], [3.301, 4.18, 13.875], [0.949, 9.232, 9.65], [4.459, 1.349, 6.416], [4.043, 1.671, 13.316], [0.972, 0.906, 5.14], [1.885, 8.378, 11.89], [0.024, 10.211, 5.718], [8.536, 3.58, 9.109], [4.045, 9.175, 6.187], [4.797, 4.174, 14.7], [6.815, 3.069, 7.196], [0.403, 8.743, 5.197], [2.076, 5.134, 7.557], [9.358, 0.05, 8.408], [3.682, 5.298, 7.779], [0.218, 3.483, 5.004], [10.279, 6.094, 5.314], [7.656, 1.917, 5.077], [4.008, 4.98, 10.909], [3.682, 9.545, 10.394], [8.537, 8.623, 11.899], [0.733, 3.582, 9.476], [0.621, 7.326, 5.937], [3.78, 5.239, 9.368], [6.423, 0.505, 13.956], [5.179, 9.295, 9.71], [6.345, 9.879, 10.734], [2.228, 7.192, 5.726], [2.056, 9.634, 10.803], [4.264, 2.882, 5.888], [7.805, 0.562, 5.942], [8.265, 0.832, 7.487], [3.069, 2.866, 12.845], [9.897, 1.545, 17.675], [6.39, 5.14, 8.762], [6.435, 10.212, 5.938], [4.238, 3.925, 7.145], [1.628, 6.797, 11.494], [4.31, 6.599, 7.025], [1.168, 6.715, 9.932], [3.308, 7.849, 6.735], [9.779, 2.854, 9.806], [1.118, 7.868, 8.777], [9.912, 1.279, 9.368], [7.058, 3.302, 5.625], [8.023, 9.726, 10.888], [0.595, 6.033, 12.438], [5.545, 3.432, 5.008], [0.199, 7.421, 7.522], [0.192, 0.209, 13.979], [9.16, 8.52, 18.257], [5.02, 8.91, 14.8], [4.191, 3.306, 22.04], [0.309, 3.309, 23.514], [0.26, 8.512, 19.446], [8.35, 6.656, 17.998], [5.606, 5.061, 21.557], [3.077, 5.056, 21.752], [2.751, -0.196, 23.563], [1.983, 3.65, 19.167], [6.854, 1.555, 23.14], [8.653, 3.324, 18.001], [8.328, 5.056, 21.752], [6.855, 8.554, 23.14], [6.731, 7.07, 19.119], [9.728, -0.128, 19.909], [2.294, 4.757, 16.552], [8.0, 6.804, 23.564], [5.56, 3.309, 23.512], [5.604, 1.559, 21.555], [3.461, 3.298, 17.662], [1.606, 8.553, 23.142], [4.756, 3.279, 19.756], [3.678, 3.497, 11.428], [1.605, 5.055, 23.143], [4.192, 6.806, 22.041], [4.45, 8.619, 17.655], [4.429, 5.132, 17.892], [1.605, 1.555, 23.14], [0.31, -0.192, 23.514], [9.707, 9.996, 16.198], [9.442, 3.306, 22.04], [9.442, 6.807, 22.04], [0.309, 6.81, 23.516], [0.355, 1.56, 21.557], [2.002, 1.887, 17.157], [6.831, 10.03, 19.251], [-0.047, 1.41, 12.396], [0.523, 5.079, 19.431], [3.078, 8.555, 21.752], [6.901, 7.276, 13.536], [5.401, 8.629, 19.386], [8.001, -0.196, 23.563], [1.477, 2.717, 12.901], [1.037, 8.638, 14.765], [4.592, 1.489, 17.762], [2.75, 6.802, 23.565], [3.077, 1.557, 21.751], [1.53, 9.815, 18.736], [8.327, 8.556, 21.752], [5.628, 5.264, 19.443], [2.751, 3.305, 23.566], [7.334, 4.734, 18.523], [9.441, -0.194, 22.039], [4.358, -0.157, 19.993], [8.427, -0.029, 17.991], [9.81, 3.351, 19.824], [4.19, -0.194, 22.039], [5.559, -0.19, 23.513], [0.356, 5.06, 21.558], [8.327, 1.557, 21.75], [5.559, 6.809, 23.516], [0.598, 0.98, 15.908], [0.356, 8.559, 21.556], [9.855, 5.097, 17.747], [7.774, 7.347, 16.293], [6.856, 5.055, 23.142], [5.606, 8.559, 21.557], [9.625, 6.654, 19.933], [2.201, -0.342, 15.532], [8.001, 3.305, 23.565], [5.668, 1.343, 19.413], [8.115, 3.267, 16.081], [6.982, -0.154, 16.559], [4.33, 6.848, 19.92], [3.092, 6.093, 11.692], [4.842, 5.729, 15.174], [1.041, 7.288, 16.243], [0.091, 2.898, 15.262], [4.714, 0.483, 15.562], [5.945, 3.801, 13.624], [4.571, 3.064, 15.848], [8.64, 2.286, 13.613], [1.108, 5.217, 14.813], [7.827, 9.074, 14.877], [9.804, 7.839, 14.111], [8.739, 6.465, 12.529], [1.492, 0.472, 11.43], [2.475, 7.254, 14.234], [4.694, 7.219, 13.544], [9.329, 4.839, 14.253], [1.55, 6.83, 19.047], [7.48, 1.856, 18.674], [1.044, 1.419, 19.31], [3.091, 6.947, 17.362], [6.576, 1.979, 12.35]]}, "run_times": ["melt and quench of 2 cells with the learned potential PET-MAD, 64 runs (168 atoms): 2,776 to 5,001 s each on 4 vCPUs (AMD EPYC, Intel Xeon).", "r²SCAN relaxation, 127 runs (168 atoms): 162 to 802 s each on 16 vCPUs (AMD EPYC, Intel Xeon).", "HSE06 single point, 4 runs (168 atoms): 509 to 933 s each on 16 vCPUs (AMD EPYC, Intel Xeon)."]}